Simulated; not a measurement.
{"step": "Mo(C6H6)(NH3)* → Mo(C6H6)* + NH3*", "abbreviations": {"C6H6": "benzene, C6H6"}, "face": "β-Mo₂N(001)", "about": "Part of a network of reactions for the thermal atomic layer deposition of Mo2N on itself. The slab was cut from the crystal at rev-vdW-DF2's lattice (a = 4.244, c = 7.987 Å), and is 10.3 Å thick, with its lowest 67% of atoms held and Mo and N outermost. In rev-vdW-DF2 it had the lowest surface energy of 12 endings with the film's own formula, of 8 low-index faces that aren't polar, each in its smallest cell. In rev-vdW-DF2's tests of this slab with Cl, CO and an adatom, a finer k-mesh than the energies' moved an energy of adsorption by up to 0.03 eV (1.3%), a wider cell (where the site was the same) by 0.01 eV (0.4%), and more held layers by 0.01 eV (0.6%), where the percentages are of those energies' mean size. In rev-vdW-DF2 3.5% of the bulk crystal's phonon modes are imaginary, down to 125i cm⁻¹, so it may distort, though this slab didn't. By that functional's static energies this ending would take up more N wherever the film is stable, so a lone fragment here binds to a face that would probably be partly covered. Vibrations are taken on a rigid slab, so by the reduced mass the stretch of a bond to one of its N, other than H's, can be a quarter or more too low. The film is taken to be this form of the crystal, though it may grow in another, or be amorphous.", "method": "Plane-wave PAW DFT in our DFT code. rev-vdW-DF2 made the structures and vibrations, from starts that learned potentials proposed, and r²SCAN+rVV10, optB88-vdW and RPBE are single points on those structures. optB88-vdW is close kin to rev-vdW-DF2, so their agreement shows little, and RPBE has no dispersion, so it binds large fragments too weakly. A star marks what is adsorbed. Each fragment is alone in its cell on a clean face, where a film that grows is crowded and rough. Energies are electronic, with no zero-point energy unless they say so. The slab is Mo72N36, with its lowest 72 atoms held, in a cell of 1.08 nm² by 27.5 Å, with a dipole correction. Its k-mesh is 2×2 shifted for structures and 3×3 shifted for energies, which are extrapolated from a Gaussian smearing of 0.2 eV. Each energy had a search for lower electronic states. rev-vdW-DF2's also tested for a magnet, and the other methods have spin only where it found one. Wavenumbers are with the slab held still, so by the reduced mass the stretch of a bond to one of its atoms is too low, by up to about half where that atom is much the lighter. Reactants and products are each at their lowest found, and apart, from runs that aren't among those timed here. Atoms count as bonded within 1.22 times the sum of their covalent radii plus 0.1 Å, and hollows of different stacking aren't told apart.", "search": "The learned potential PET-MAD began 18 scans and 40 guesses with the bonds half made, and refined the lowest, which it also tried at 24 other places. Another learned potential climbed from 32 copies of the lowest tops. DFT tried 2 of the lowest paths, and a lower one may exist. Moves between sites and conformers are taken to be faster than the step. One calculator jumped between all these structures, which is the likely cause of any warning on its trajectory's energy.", "known_errors": ["Against 15 barriers of small molecules on Ru, Rh, Ir and NiAl, derived from measurements (three are those of functionals that match molecular beams, one of them RPBE), the mean absolute error was 0.41 eV (46% of the mean size) in rev-vdW-DF2, 0.50 (55%) in r²SCAN+rVV10, 0.35 (39%) in optB88-vdW and 0.16 (18%) in RPBE. On average rev-vdW-DF2 put the 7 from the gas 0.56 eV (77%) too low, the 5 splittings on the surface 0.29 eV (31%) too low and the 3 recombinations 0.28 eV (22%) too high. In rev-vdW-DF2, 29 differences between them of over 0.2 eV (0.87 on average) were 58% off, and 86% had the right sign. So rev-vdW-DF2 missed our pass mark (0.2 eV and 25%, with differences under 50% off and 85% right in sign). RPBE met it. Trends between faces are barely tested. No measured case had a halogen, a precursor or a large ligand, or was on Mo or a silicide.", "In all 26 whole reactions that were checked against tabulated enthalpies (of metal halides, carbonyls and RuO₄), all four methods put the way from the gaseous precursor to the film too far uphill, by a mean 1.6 to 1.9 eV a molecule (47% to 57% of the mean size). Their spread doesn't show this error, and how it's shared among the steps is unknown.", "A random 162 steps were searched again on PET-MAD alone, about three times as hard and from another seed. In rev-vdW-DF2 its top was over 0.1 eV lower (about 14% of a typical barrier) in 24, and that much higher in 11. Only 10 of the lower ones were converged saddles that lead to the products, and those were at most 0.5 eV lower.", "As a test of the program alone, VASP made r²SCAN+rVV10 single points on the same structures for 1099 steps of smaller fragments without spin. Its barriers differed from our DFT code's by a mean 0.004 eV (0.6% of their mean size), and by at most 0.03."], "outcome": "The top is a saddle that was converged on DFT's forces, with a negative curvature along its mode. DFT relaxations from its two sides gave the structures before and after it. Those could stop at 0.05 eV/Å, so either may be a shelf and no true minimum.", "top_above_the_reactants_eV": {"rev-vdW-DF2": 0.68, "r²SCAN+rVV10": 0.73, "optB88-vdW": 0.75, "RPBE": 0.83, "range": "0.15 eV, 20% of their mean size (0.07 eV without RPBE)"}, "reaction_energy_eV": {"rev-vdW-DF2": -0.08, "r²SCAN+rVV10": 0.0, "optB88-vdW": -0.12, "RPBE": -0.69, "range": "0.69 eV, 310% of their mean size (0.12 eV without RPBE)", "signs": "too near zero to tell"}, "rates": {"about": "By transition-state theory, at kT/h over the highest in free energy of the top and the two sides, with no tunnelling, diffusion or count of equivalent paths. Where two fragments meet, a constant is per site, and is to be multiplied by both coverages. The adsorbate's atoms vibrate harmonically on a rigid slab, with imaginary modes and those under 50 cm⁻¹ raised to that, which understates the entropy of what is loosely bound.", "°C": [200, 300, 400], "forward": {"rev-vdW-DF2_zero_point_change_to_the_top_eV": -0.06, "rev-vdW-DF2_prefactor_over_the_top_at_300_°C_per_s": "3.6e+12", "log10_rate_constant_per_s": {"rev-vdW-DF2": [5.9, 7.1, 7.9], "r²SCAN+rVV10": [5.4, 6.7, 7.6], "optB88-vdW": [5.3, 6.5, 7.5], "RPBE": [4.4, 5.8, 6.8], "range": [1.5, 1.3, 1.1], "range_without_RPBE": [0.6, 0.6, 0.4]}}, "backward": {"rev-vdW-DF2_zero_point_change_to_the_top_eV": -0.16, "rev-vdW-DF2_prefactor_over_the_top_at_300_°C_per_s": "8.3e+10", "log10_rate_constant_per_s": {"rev-vdW-DF2": [4.6, 5.7, 6.5], "r²SCAN+rVV10": [4.9, 6.0, 6.7], "optB88-vdW": [3.4, 4.7, 5.6], "RPBE": [-3.5, -1.0, 0.8], "range": [8.4, 7.0, 5.9], "range_without_RPBE": [1.5, 1.3, 1.1]}}}, "in_rev-vdW-DF2": {"apart": {"Mo(C6H6)(NH3)*": "Mo to 4 Mo; C to 1 Mo (×6)", "Mo(C6H6)*": "Mo to 4 Mo", "NH3*": "N to 1 Mo"}, "along_the_path": {"before": {"eV_against_the_top_on_the_structures_mesh": -0.39, "parting_Mo1–N14_Å": 2.29, "bonded": "Mo to 5 Mo; C to 1 Mo (×2); C to 2 Mo (×2); H to 1 Mo (×2)"}, "top": {"eV_against_the_top_on_the_structures_mesh": 0.0, "parting_Mo1–N14_Å": 2.56, "bonded": "Mo to 5 Mo; C to 1 Mo (×2); C to 2 Mo (×2); H to 1 Mo (×2); N to 1 Mo"}, "after": {"eV_against_the_top_on_the_structures_mesh": -0.19, "parting_Mo1–N14_Å": 3.17, "bonded": "Mo to 5 Mo; C to 1 Mo (×2); C to 2 Mo (×2); H to 1 Mo (×2); N to 1 Mo"}}, "at_the_top": {"bonds_to_the_slab_Å": {"Mo1–Mo(s)": [2.35, 2.55, 2.77, 2.88, 3.46], "C2–Mo(s)": [2.31], "C4–Mo(s)": [2.33, 2.39], "H5–Mo(s)": [2.11], "C6–Mo(s)": [2.21, 2.44], "H7–Mo(s)": [2.08], "C8–Mo(s)": [2.33], "N14–Mo(s)": [2.44]}, "own_bonds_Å": {"C2–C4": 1.47, "C4–H5": 1.15, "C4–C6": 1.47, "C6–H7": 1.15, "Mo1–C8": 2.36, "C6–C8": 1.48, "Mo1–C10": 2.47, "C8–C10": 1.46, "C2–C12": 1.43, "C10–C12": 1.39, "Mo1–N14": 2.56}, "bader_charge_e": -0.77, "bader_charges_e": {"Mo1": 0.34, "C2": -0.17, "C4": -0.25, "C6": -0.25, "C8": -0.26, "C10": -0.15, "C12": -0.0, "N14": -1.12}, "work_function_eV": {"clean": 4.15, "with_it": 3.19}, "d_band_centre_of_the_bonded_atoms_when_clean_eV": -0.31, "largest_move_of_a_slab_atom_Å": 0.23, "wavenumbers_cm-1": "154i 93 111 119 134 145 158 163 211 240 261 308 344 415 446 475 538 543 555 602 612 735 804 836 872 884 933 948 1004 1049 1090 1125 1138 1140 1193 1260 1309 1337 1395 1475 1534 1543 2380 2426 2950 2958 3041 3055 3069 3324 3414", "structure_Å": "Mo1 0.00 0.00 1.34; C2 3.95 -1.74 2.05; H3 5.00 -1.80 2.33; C4 3.32 -2.94 1.48; H5 3.86 -3.90 1.79; C6 1.85 -3.00 1.46; H7 1.41 -4.05 1.67; C8 1.05 -1.96 2.14; H9 0.10 -2.32 2.57; C10 1.76 -0.88 2.83; H11 1.24 -0.28 3.59; C12 3.14 -0.78 2.74; H13 3.65 0.03 3.26; N14 -1.84 1.57 2.18; H15 -1.15 2.10 2.73; H16 -2.32 0.89 2.78; H17 -2.56 2.26 1.88; Mo(s) -0.39 -0.04 -2.10; Mo(s) 1.10 1.41 -0.20; Mo(s) -1.86 -1.48 -0.28; Mo(s) 1.07 -1.75 -0.18; Mo(s) -1.80 1.37 -0.25; Mo(s) 4.08 -1.57 -0.25; Mo(s) 4.13 -4.39 -0.25; Mo(s) 1.18 -4.52 -0.34"}}, "doubts": ["Some of these results are doubtful; see the notes after them."], "notes_on_the_results": {"doubts": ["Mo(C6H6)(NH3)* has a ring that lies on the slab, and holds its Mo by only one carbon, so it's well on the way to splitting.", "NH3* had the program's warning on its electronic state: density in vacuum."]}, "run_times": ["a search for a fragment's poses with the learned potential PET-MAD (125 atoms): 1,152 s on 16 vCPUs (Intel Xeon).", "a search for a step's saddles with the learned potential PET-MAD (125 atoms): 4,011 s on 16 vCPUs (Intel Xeon).", "rev-vdW-DF2 search for a saddle and its ends in our DFT code, with the learned potential PET-MAD choosing the steps (125 atoms): 1,199 s on 16 vCPUs (AMD EPYC).", "rev-vdW-DF2 relaxation of a slab in our DFT code (108 atoms): 56 s on 16 vCPUs (AMD EPYC).", "rev-vdW-DF2 single point on a slab in our DFT code, with a search for lower electronic states, 3 runs (108 to 125 atoms): 31 to 1,487 s each on 16 vCPUs (AMD EPYC, Intel Xeon).", "r²SCAN+rVV10 single point on a slab in our DFT code, with a search for lower electronic states, 2 runs (108 to 125 atoms): 227 to 232 s each on 16 vCPUs (AMD EPYC).", "optB88-vdW single point on a slab in our DFT code, with a search for lower electronic states, 2 runs (108 to 125 atoms): 72 to 95 s each on 16 vCPUs (AMD EPYC, Intel Xeon).", "RPBE single point on a slab in our DFT code, with a search for lower electronic states, 2 runs (108 to 125 atoms): 109 to 122 s each on 16 vCPUs (AMD EPYC, Intel Xeon).", "searches for saddles and their ends with a learned potential, and not DFT (125 atoms): 32 s on one shared H100.", "rev-vdW-DF2 force constants of an adsorbate by finite differences in our DFT code, 3 runs (125 atoms): 1,113 to 1,529 s each on 16 vCPUs (Intel Xeon)."]}